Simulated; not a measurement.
{"formula": "GeSi", "space_group": "F-43m", "property": "vacancy", "of": {"defect": "Ge vacancy", "ends_as": "Si on Ge's site beside a vacancy of Si", "charge": 0}, "method": {"name": "r²SCAN supercell, relaxed in a fixed cell", "program": "dft", "known_error": "In 25 pure metals the vacancy's energy was 0.3 eV from the measured one on average and up to 1.1 eV off, and five vacancies other than O's in compounds with a gap were 0.2 to 1.1 eV too low; no alloy or metallic compound was checked, and of magnetic compounds only two oxides, whose O vacancies were 0.3 and 0.9 eV too high."}, "notes": ["It is in a supercell of 64 atoms that repeats every 11.1 Å.", "Only the neutral defect was calculated, though in a crystal with a gap a charged one may cost less."], "caution": "Some of these results are doubtful; see the notes after them.", "values": {"formation_energy_with_its_atom_put_in_its_element_eV": 3.35, "the_same_with_no_atom_moved_eV": 4.25, "element_as": "Ge (space group Fd-3m)", "change_of_net_moment_muB": 0.0}, "structure": {"cell": {"a": 5.545}, "sites": [["Ge", "4a", 0, 0, 0], ["Si", "4c", 0.25, 0.25, 0.25]], "relaxed_in": "r²SCAN", "starting_structure": "a calculated one from the Materials Project"}, "ground_state": {"method": "r²SCAN", "program": "dft", "energy_above_hull_meV_per_atom": 13, "magnetic_order": "none"}, "notes_on_the_results": {"notes": ["The energy with no atom moved is rough, since it adds the gain by relaxing as found on the relaxation's coarser k-points.", "Relaxing moves the nearest atoms: 4 Si by 0.06 to 2.34 Å inwards. One Si atom moves into the empty site and leaves its own, so the defect is an antisite beside a vacancy of Si. The distances that shorten by 0.4 Å or more, to under 3.6 Å, are 3 Si–Si from 3.92 to 2.36 Å.", "The crystal's gap in r²SCAN is 0.78 eV, and the vacancy leaves 4.0 empty states in it, about 0.3 eV above the valence band (from −0.3 to 0.6 eV in this cell). Its filled levels lie in the valence band or near it, so any electrons that it frees lie that low, which doesn't rule out a deep donor.", "The final run's finer k-points raised the vacancy's energy by 0.18 eV, which is included. A learned potential (PET-OMat) gave DFT its first guess. It also pushed the atoms around this vacancy to look for other minima, and the lowest that it reached in that way led DFT to the form that counts. Such a search can miss a still lower one. Also relaxed: the same site from its first guess, 0.67 eV higher (its largest move is Si's 0.23 Å).", "The crystal lies above a mixture that has elemental Ge, so Ge's chemical potential in it may be above the element's, which would raise the energy by as much.", "The remaining notes are on the crystal's structure and ground state.", "At its size, the gap in r²SCAN is typically 20 to 40% too narrow, by our tests, and can be under half the real one."]}, "run_times": {"this_property": ["The learned potential PET-OMat, relaxations of a supercell with a vacancy (63 atoms, 1 defect position): 28 s on 16 vCPUs (Intel Xeon).", "r²SCAN relaxation in a fixed cell, 5 runs (2×2×2 k-mesh): from 11 s (63 atoms, 5 steps) to 27 s (63 atoms, spin-polarised, 2 steps) on 16 vCPUs (AMD EPYC), summing to 96 s.", "r²SCAN single point, 7 runs (63 atoms, spin-polarised): from 21 s (2×2×2 k-mesh) to 2.5 min (32 k-points) on 16 vCPUs (AMD EPYC), summing to 6.6 min.", "r²SCAN single point (2 atoms, 256 k-points): 3 s on 4 vCPUs (Intel Xeon 6975P-C).", "Together these used 2.3 vCPU-hours.", "Its runs, timed or not, include those on the perfect crystal, but not any shared ones behind its element's energy."]}}